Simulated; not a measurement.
{"film": "amorphous In–Ga–Zn oxide (In:Ga:Zn = 4:1:1)", "defect": "one added H", "method": "Plane-wave PAW DFT in VASP 6.6.1, with the potentials In_d, Ga_d_GW, Zn, O and H, at 450 eV, in a periodic amorphous cell of about 72 metal atoms, made self-consistent at the one k-point (¼, ¼, ¼). Each run begins with a rough one in PBEsol, which in a charged cell gives a BRMIX warning, as it starts from neutral atoms. Every run is a single point at a structure that r²SCAN relaxed in our DFT code, in a cell that a learned potential had quenched. A defect's structure is a minimum from a search about one site. It needn't be the lowest there, nor its charge the stable one. The cell has one defect for about 100 O, and a uniform background cancels any charge. Its O are matched to the perfect film's by the least movement, which also names any vacant site, and a distance from the defect is from the nearest of that site and its H. r²SCAN and LAK are meta-GGAs, and HSE06 is a screened hybrid. A shift is a core electron's binding energy, as XPS sees it, less its element's mean in the perfect cell. An initial-state shift has no hole, and is that of the depth of r²SCAN's 1s level, for the metals too. A shift with the hole comes from the cost in total energy of taking an electron from one atom's O 1s, In 3d, Ga 2p or Zn 2p shell and out of the cell, while the valence electrons relax, without spin, and the atoms and the other core electrons are held. That cost less the 1s level's depth is set against its mean over eight O, or two atoms of that metal, drawn at random from the perfect cell, and the difference is added to the initial-state shift. A defect's cell is aligned with the perfect one on the levels of the half of the atoms that lie furthest from the defect. The atoms described are any hydroxyl's O, the nearest metal to any H on metal and, where electrons are trapped, the nearby metal or pair of metals whose spheres gain most s electrons in r²SCAN. Beside an H, those must also match the metals that hold the electrons in our DFT code. If that leaves no O or no metal, the most changed one is added, which is that within 4 Å whose 1s level the defect moves most, up or down. In, Ga and Zn count as bonded to O within 2.65, 2.35 and 2.5 Å, and to H within 2.45, 2.2 and 2.25, and H to O within 1.3.", "film's_making": "The film is modelled by 7 cubic, periodic and stoichiometric cells of 174 atoms, with no surface and no hydrogen of their own. A learned potential cooled each from a melt, at 10 K/ps from 1,900 to 700 K, at no pressure. 1 more of this film's cells was dropped for beginning to crystallise. r²SCAN relaxed the cells to zero pressure, though a cube keeps a shear stress of about 1 GPa, and aged them: it put a vacancy (neutral, and +2) or a proton at each O, or a hydride beside each metal atom, relaxed, undid that and relaxed again, and kept any form that was over 0.04 eV lower with no O–O or metal–metal bond. A wider search can still find lower ones. A sputtered or ALD film isn't made so, and its structure may differ.", "known_errors": "An initial-state shift can have the wrong sign beside a defect: in our first 450 or so defects, r²SCAN's hole added 0.4 to 1.0 eV at a hydroxyl, and took 0.3 to 1.0 eV from a metal with trapped electrons, 0.2 ± 0.1 from a hydride's metal and 0.1 ± 0.2 from an O beside a vacancy. Beside a charged defect that was alone, with no free carriers, the shifts would be roughly 0.2 eV higher for each positive charge and lower for each negative one, which can be 100% of them, and that isn't added. The few drawn atoms leave the zero of the shifts with a hole unsure by about 0.04 eV, or 8% of a shift of 0.5 eV. In five defects' cells, a cutoff of 600 eV or four k-points moved r²SCAN's shifts by at most 0.01 eV, or 2% of their mean size. Between gases, such shifts were within about 5% of those of PySCF with all electrons, though each metal had only two or three gases. No larger cell was tried, and no second code has repeated a film.", "lab_check": "Against hydroxyls' measured O 1s shifts in eight crystalline hydroxides and oxyhydroxides, r²SCAN's were 14% (0.16 eV) off on average, mostly too small, which passes our bar of 25%. LAK's and HSE06's were 12% off. In amorphous InGaZnO₄, ZnGa₂O₄ and ZnAl₂O₄, seven separations of O 1s from a metal's line, less the same in that metal's own oxide, were 92% (0.23 eV) off in r²SCAN, which misses that bar, though the sources themselves scatter by 0.1 to 0.3 eV. The shifts of metal–metal bonds in GaSe and InSe had the right sign and were 33% too small, but are too few for a test. No shift at a vacancy or a hydride was checked.", "series": "XPS shifts: added H atoms in amorphous In–Ga–Zn oxide (In:Ga:Zn = 4:1:1)", "cell": {"name": "cell 7, site 169", "atoms_with_no_defect": "In48 Ga12 Zn12 O102", "side_Å": 13.24, "film's_density_g/cm³": 6.37}, "charge": "+1", "hydrogen_is": "a hydroxyl", "atoms_within_4_Å_of_the_defect_or_described_below,_by_their_numbers_in_this_cell,_xyz_in_Å": "H 174: 0.00 0.00 0.00; O 151: -0.57 0.62 -0.52; O 131: 0.89 -0.55 1.57; In 33: -2.54 -0.14 0.05; Zn 70: 0.43 0.83 -2.37; In 20: -0.28 2.28 1.11; O 144: 0.42 -2.51 -0.79; O 92: -1.77 -1.70 1.27; In 8: 0.25 -2.48 1.32; O 73: 1.84 2.14 0.54; In 35: 2.75 0.40 1.19; O 169: -2.35 1.49 1.55; O 74: 1.56 -0.75 -2.85; Zn 71: 2.25 -2.04 -1.47; O 76: 3.44 -0.64 -0.47; O 95: 0.24 1.79 3.04; In 34: 0.20 -0.20 3.59; O 124: -1.02 0.08 -3.71; O 87: -0.40 3.88 -0.22; O 105: -0.51 2.62 -2.88; O 121: 2.07 2.18 -2.59; O 173: -3.44 -1.40 -1.42", "atoms": [{"line": "O 1s of atom 151", "is": "a hydroxyl's O", "neighbours_(and_how_many_O_each_metal_has)": "Zn at 2.12 Å (5 O), In at 2.18 Å (5 O), In at 2.34 Å (6 O); H at 0.987 Å", "from_the_defect_Å": 0.99, "in_the_perfect_film": "Zn at 1.97 Å (5 O), In at 2.05 Å (5 O), In at 2.13 Å (6 O)", "moved_from_there_Å": 0.35, "initial-state_shift_in_r²SCAN_eV": 1.29, "of_which_the_change_from_the_perfect_film_eV": 1.65, "shift_with_the_hole_eV": {"r²SCAN": 1.92, "LAK": 2.06, "HSE06": 1.95}}, {"line": "In 3d of atom 33", "is": "the most changed metal within 4 Å", "neighbours": "O at 2.12, 2.13, 2.14, 2.18 and 2.22 Å; nearest metal Ga at 3.15 Å", "from_the_defect_Å": 2.54, "in_the_perfect_film": "O at 2.05, 2.14, 2.15, 2.18 and 2.26 Å; nearest metal Ga at 3.22 Å", "moved_from_there_Å": 0.11, "initial-state_shift_in_r²SCAN_eV": 0.74, "of_which_the_change_from_the_perfect_film_eV": 0.49, "shift_with_the_hole_eV": {"r²SCAN": 0.74, "LAK": 0.74, "HSE06": 0.79}}], "other_atoms_within_4_Å": {"columns": "the atom (and its neighbours), its distance from the defect in Å, its initial-state shift in r²SCAN, and the change in that from the perfect film, in eV", "rows": ["O 131 (In3) 1.89 -0.07 0.21", "Zn 70 (5 O) 2.55 -0.04 0.23", "In 20 (6 O) 2.55 0.12 0.35", "O 144 (InGaZn) 2.67 -0.21 -0.02", "O 92 (In2Ga) 2.76 0.39 0.04", "In 8 (5 O, was 4 O) 2.83 0.20 0.11", "O 73 (In3) 2.88 -0.14 0.07", "In 35 (4 O) 3.02 0.07 0.07", "O 169 (In4) 3.19 0.46 0.37", "O 74 (In2Zn2) 3.33 -0.52 0.04", "Zn 71 (5 O) 3.38 -0.40 -0.01", "O 76 (In2Zn2) 3.53 0.09 -0.03", "O 95 (In3) 3.54 -0.61 0.08", "In 34 (5 O) 3.60 -0.28 0.15", "O 124 (In3Zn) 3.84 -0.19 0.07", "O 87 (In2Zn) 3.91 -0.16 0.17", "O 105 (In2GaZn) 3.93 0.16 0.16", "O 121 (InGa2Zn) 3.97 0.07 0.11", "O 173 (In3Zn) 3.98 0.53 0.10"]}, "initial-state_shifts_in_r²SCAN_of_the_cell's_101_O_other_than_a_hydroxyl's": {"mean_change_from_the_perfect_film_of_the_13_within_4_Å_eV": 0.1, "greatest_eV": {"here": 0.89, "at_the_same_sites_in_the_perfect_film": 0.93}, "number_over_+0.8_eV": {"here": 3, "at_the_same_sites_in_the_perfect_film": 1}}, "rough_addition_to_the_shifts_beside_the_defect_if_it_were_alone,_with_no_background_or_free_carriers,_as_a_point_charge_in_the_film's_calculated_static_permittivity_eV": 0.18, "mean_seconds_for_one_hole_on_16_vCPUs,_with_the_last_two_starting_from_r²SCAN's_orbitals": {"the start in PBEsol": 324, "r²SCAN": 494, "LAK": 616, "HSE06": 3258}, "run_times": ["r²SCAN ground state, with core levels and field gradients, in VASP, 2 runs (174 to 175 atoms): 529 to 646 s each on 16 vCPUs (Intel Xeon).", "single points with a core hole in r²SCAN, then LAK, then HSE06, in VASP, 2 runs (175 atoms): 3,887 to 5,505 s each on 16 vCPUs (Intel Xeon).", "LAK ground state, with core levels and field gradients, in VASP (175 atoms): 1,182 s on 16 vCPUs (AMD EPYC).", "HSE06 ground state, with core levels and field gradients, in VASP (175 atoms): 2,869 s on 16 vCPUs (Intel Xeon)."]}